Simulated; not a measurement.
{"formula": "Gd2YMg3Pd2Au", "space_group": "Amm2", "property": "Mössbauer parameters", "of": {"nucleus": "197Au"}, "method": {"name": "r²SCAN", "program": "dft", "known_error": "Those of linear gold(I) were 11 to 38% too small, and those of square-planar gold(III) up to 1.9 mm/s off, most of all where the measured one is near zero. These runs use the DFT code's usual PAW data, as the ground state did."}, "notes": ["The hyperfine field rests on the calculated magnetic order, leaves out its orbital and dipolar parts, which can be as large, and isn't given as a value. It has hardly been tested at this nucleus, and may be several times off.", "Spin–orbit coupling is left out, which can move the gradients at and beside Gd and Au. In our tests it moved some heavy elements' by next to nothing, and Bi's in Bi₂Se₃ by over half.", "The gradients are those of the magnetic state, whose order, uneven filling of the orbitals or slight distortion can give a site a gradient or an asymmetry that the structure's symmetry forbids.", "The line was fitted to shifts from −1.47 to +2.45 mm/s, so one outside that range may be further off.", "The remaining notes are on the crystal's structure and ground state.", "r²SCAN can choose the wrong magnetic order in a metal."], "structure": {"cell": {"a": 4.084, "b": 13.042, "c": 7.501}, "sites": [["Gd", "4d", 0, 0.2075, 0], ["Y", "2a", 0, 0, 0.3779], ["Mg", "2b", 0.5, 0, 0.0402], ["Mg", "4e", 0.5, 0.1228, 0.668], ["Pd", "4e", 0.5, 0.1662, 0.2925], ["Au", "2a", 0, 0, 0.7917]], "relaxed_in": "r²SCAN", "starting_structure": "a calculated one from the Open Quantum Materials Database"}, "values": {"sites": {"Au": {"isomer_shift_mm_per_s": null, "quadrupole_splitting_mm_per_s": 0.75, "Vzz_1e21_V_per_m2": 7.03, "asymmetry": 0.19, "Vzz_axis": "along a", "contact_hyperfine_field_T": null}}}, "ground_state": {"method": "r²SCAN", "program": "dft", "energy_above_hull_meV_per_atom": 4, "magnetic_order": "antiferromagnetic"}, "notes_on_the_results": {"notes": ["The parameters are for atoms at rest. Velocities are for the γ ray of 77.3 keV. The splitting has the sign of eQVzz, for the ground level's tabulated quadrupole moment Q of +547 mb (Stone, IAEA, INDC(NDS)-0833, 2021).", "At Au the isomer shift comes out as +6.40 mm/s.", "At Au the calculation gives a contact hyperfine field of size 55.4 T.", "By Löwdin's projections in the DFT code, Au's d orbitals hold 9.72 electrons, and dxy + dx²−y² − (dxz + dyz)/2 − dz² is −0.04, with z along the axis of Vzz. These counts move charge from anions to cations, so they compare only between sites with like neighbours, and to about 0.03 electron. A positive imbalance makes Vzz more positive, but uneven p orbitals, which aren't counted, often outweigh it.", "The isomer shift is against a source in Pt, from the density at the nucleus by a straight line that is fitted to the measured shifts of 12 sites. It misses those by nearly a fifth of their range, so the shift isn't given as a value."]}, "run_times": {"this_property": ["r²SCAN single point with electric field gradients (18 atoms, 576 k-points, spin-polarised): 6.7 min on 16 vCPUs (Intel Xeon).", "r²SCAN single point with electric field gradients on a coarser k-mesh as a check (18 atoms, 240 k-points, spin-polarised): 2.6 min on 16 vCPUs (Intel Xeon).", "r²SCAN single point (18 atoms, 240 k-points, spin-polarised): 75 s on 16 vCPUs (AMD EPYC).", "Together these used 2.8 vCPU-hours."]}}